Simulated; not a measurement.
{"subject": "2H-WSe₂ with Te on 1% of the Se sites (3.2×10²⁰ cm⁻³)", "series": ["Dopants on 1% of the Se sites of 2H-WSe₂ (3.2×10²⁰ cm⁻³)", "Te on Se in 2H-WSe₂"], "host": {"name": "2H-WSe₂", "space_group": "P6_3/mmc", "conventional_vectors_ang": {"a": [3.3, 0.0, 0.0], "b": [-1.65, 2.858, 0.0], "c": [0.0, 0.0, 13.151]}, "about": "Its lattice was relaxed beforehand in our DFT code, with r²SCAN+rVV10. It's the bulk layered crystal, and not a monolayer. Where the cell has several layers, only one holds a dopant.", "conduction_edge_at": "0.54 of the way from Γ to K", "valence_edge_at": "Γ"}, "cell": {"about": "One neutral dopant in a periodic cell with the undoped lattice, so the dopants form an ordered array, all of them substitutional, with no pairs, clusters or compensating defects. It doesn't show whether so much can be dissolved, or how much of it would be active in a real sample. In particular, one neutral dopant can't form a negative DX centre by taking another's electron.", "formula": "W50Se99Te", "nearest_dopants_apart_ang": 13.2, "vectors_ang": [[0.0, 0.0, 13.151], [16.5, 0.0, 0.0], [8.25, 14.29, 0.0]]}, "structure": {"method": "r²SCAN+rVV10 in VASP 6.6.1 (our patched build), on a k-mesh of 3×3×3, through Γ, with our own optimiser. PBEsol first relaxed 6 starts with no symmetry in a cell of 72 atoms: the dopant on its site, with its neighbours moved out or in, with a bond broken in either of two ways, and shaken. r²SCAN+rVV10 then relaxed the lowest few there, each with the symmetry that it nearly had, and the best once more with no symmetry and a bond stretched. The lowest, and up to three others that might be lower at this concentration, were then relaxed in this cell. A form with less symmetry is taken only if it's lower by about 0.03 eV. In r²SCAN+rVV10, a dopant whose valence differs from the replaced atom's began with a moment, and unless one is given lost it, or was lower without it. A hybrid's own relaxation, which wasn't run, might trap a carrier that this leaves free.", "site": "Se site, beside 3 W", "point_group": "3m", "keeps_the_site's_symmetry": true, "dopant's_move_ang": 0.22, "bonds_ang": ["W 2.702", "W 2.702", "W 2.702"], "the_replaced_atom's_bonds_ang": ["W 2.533", "W 2.533", "W 2.533"], "atoms_near_the_dopant_ang": ["Te 0.000 0.000 0.000", "W -1.680 -0.970 1.881", "W 0.000 1.939 1.881", "W 1.680 -0.970 1.881", "Se 1.664 2.880 0.218", "Se -1.662 -2.881 0.218", "Se 3.326 0.001 0.218", "Se 1.662 -2.881 0.218", "Se -3.326 0.001 0.218", "Se -1.664 2.880 0.218", "Se 0.000 0.000 3.510", "Se -1.657 -0.957 -3.038", "Se 0.000 1.913 -3.038", "Se 1.657 -0.957 -3.038"]}, "lattice_strain": {"method": "r²SCAN+rVV10 in VASP 6.6.1 (our patched build): the doped cell's stress, less the undoped cell's and corrected for the plane waves' cutoff and the forces left on its atoms, over the host's stiffness. This is the strain that would free the cell, to first order, averaged over the dopant's orientations. It includes the free carriers' own effect. The bands below are at the undoped lattice, and the gap's further change is the undoped host's under this strain, in r²SCAN+rVV10.", "known_error": "Against measured lattices, for 17 dopants in Si, Ge, diamond, GaAs, GaSb and two oxides, the median error in the strain over the dopants' density was 0.25 Å³, or 9%, with every sign right, which passed our check. In those oxides, Nb's in SrTiO₃ was 1% too large, and Sn's in In₂O₃ 37% too small. It has no layered host.", "mean_linear_strain_percent": 0.098, "by_axis_percent": {"across c": 0.064, "along c": 0.167}, "linear_strain_over_the_dopants'_density_ang3": 3.05, "gap's_further_change_eV": 0.007}, "bands": {"method": "Each method is a self-consistent run in VASP 6.6.1 (our patched build) on the structure above, with a Gaussian smearing of 0.08 eV and no spin–orbit coupling. Our own script unfolds its orbitals by projecting them on the host's Bloch states. A doped cell's band edge is where most of the weight of the host's edge state has gone, so the dopant's own states may lie in the gap beyond it. Where the dopant splits degenerate states, an edge or valley is the mean of those that fold onto one k-point of the cell. Changes are from the same cell with no dopant, and an edge's own shift is against the mean potential at the cores of the host's atoms beyond the dopant's neighbours. A share on an atom is that of the weight within all the atoms' spheres. Carriers count as free where over half of their orbital (or 35%, if that gives a whole number of them) lies on the host's few states nearest the edge, or nearly all on its nearest dozen, and the edge itself holds some. Two filled orbitals that share one such state evenly count as one. The plane waves reach 330 eV, with the PAW files Se_GW, Te_GW and W_sv. The array folds host states near the conduction edge onto each other, and the dopant's self-consistent potential mixes them. The scattering potential is the root-mean-square matrix element between those that first become nearly level, about 0.01 eV from the edge and 0.76 Å⁻¹ apart, times the cell's volume. Where a second band is nearly level at the same wavevector, the mean includes the element with it too, which may be zero by symmetry. In the Born approximation the rate of scattering between them goes as its square. It isn't a mobility, and says nothing of scattering between other states. It's left out where the dopant mixes them strongly with further levels.", "known_error": "For 11 isovalent dopants in tetrahedral hosts and In₂O₃, HSE06's change of gap, with the lattice free, always had the measured sign, and a median error of 0.02 eV, or 18% (15 to 34% in the meta-GGAs). It missed our check on the differences between one host's dopants. In our tests on F in ZnO and Al in Si, a cutoff of 620 eV with finer grids moved the meta-GGAs' change of gap, Fermi level and mass by at most 1%. For Al in 54 atoms of Si, a finer k-mesh moved HSE06's by 3%, 1% and under 1%. The array's shape matters. For 147 dopants in two shapes of cell, scaled to one concentration, r²SCAN's change of gap differed by a median of 0.012 eV (28% of it), and for one in ten by over 0.04 eV, or more than its own size.", "r²SCAN, a meta-GGA": {"k_mesh": "3×3×3, through Γ", "spin": "It was run without spin.", "outcome": "It gives no free carriers.", "undoped_gap_eV": 1.136, "gap_change_eV": -0.008, "conduction_edge": {"shift_eV": -0.007, "weight_kept_percent": 99, "on_the_dopant_percent": 0.5}, "valence_edge": {"shift_eV": 0.0, "weight_kept_percent": 100, "on_the_dopant_percent": 0.3}, "gap_between_the_cell's_filled_and_empty_bands_at_the_k_points_run_eV": 1.128, "next_valleys": [{"band": "conduction", "at": "0.25 of the way from K to H", "from_the_edge_when_undoped_eV": 0.255, "change_eV": 0.006}, {"band": "valence", "at": "K", "from_the_edge_when_undoped_eV": 0.225, "change_eV": -0.005}], "conduction_band_at_the_level_that_one_electron_for_each_dopant_would_reach": {"slope_over_the_undoped_band's": 1.01, "with_only_the_seven_nearest_put_down_to_the_array": 1.01, "with_the_array's_own_slowing": 1.01, "weight_kept_percent": 99, "on_the_dopant_percent": 0.6, "mostly_in_its_shell": "p", "on_the_replaced_atom_when_undoped_percent": 0.3}, "scattering_potential_for_electrons_eV_ang3": 6.0}, "TASK, a meta-GGA made for band gaps": {"k_mesh": "3×3×3, through Γ", "spin": "It was run without spin.", "outcome": "It gives no free carriers.", "undoped_gap_eV": 1.395, "gap_change_eV": -0.009, "conduction_edge": {"shift_eV": -0.009, "weight_kept_percent": 99, "on_the_dopant_percent": 0.5}, "valence_edge": {"shift_eV": 0.001, "weight_kept_percent": 100, "on_the_dopant_percent": 0.3}, "gap_between_the_cell's_filled_and_empty_bands_at_the_k_points_run_eV": 1.385, "next_valleys": [{"band": "conduction", "at": "0.25 of the way from K to H", "from_the_edge_when_undoped_eV": 0.186, "change_eV": 0.006}, {"band": "valence", "at": "K", "from_the_edge_when_undoped_eV": 0.222, "change_eV": -0.005}], "conduction_band_at_the_level_that_one_electron_for_each_dopant_would_reach": {"slope_over_the_undoped_band's": 1.01, "with_only_the_seven_nearest_put_down_to_the_array": 1.01, "with_the_array's_own_slowing": 1.01, "weight_kept_percent": 99, "on_the_dopant_percent": 0.6, "mostly_in_its_shell": "p", "on_the_replaced_atom_when_undoped_percent": 0.4}, "scattering_potential_for_electrons_eV_ang3": 5.0}, "LAK, a meta-GGA made for gaps and bonding": {"k_mesh": "3×3×3, through Γ", "spin": "It was run without spin.", "outcome": "It gives no free carriers.", "undoped_gap_eV": 1.201, "gap_change_eV": -0.007, "conduction_edge": {"shift_eV": -0.007, "weight_kept_percent": 99, "on_the_dopant_percent": 0.5}, "valence_edge": {"shift_eV": 0.0, "weight_kept_percent": 100, "on_the_dopant_percent": 0.3}, "gap_between_the_cell's_filled_and_empty_bands_at_the_k_points_run_eV": 1.194, "next_valleys": [{"band": "conduction", "at": "0.25 of the way from K to H", "from_the_edge_when_undoped_eV": 0.26, "change_eV": 0.006}, {"band": "valence", "at": "K", "from_the_edge_when_undoped_eV": 0.223, "change_eV": -0.006}], "conduction_band_at_the_level_that_one_electron_for_each_dopant_would_reach": {"slope_over_the_undoped_band's": 1.01, "with_only_the_seven_nearest_put_down_to_the_array": 1.01, "with_the_array's_own_slowing": 1.01, "weight_kept_percent": 99, "on_the_dopant_percent": 0.6, "mostly_in_its_shell": "p", "on_the_replaced_atom_when_undoped_percent": 0.4}, "scattering_potential_for_electrons_eV_ang3": 7.0}, "no_result": {"HSE06": "It wasn't run in this cell."}, "agreement": "The methods agree on the number of free carriers. At the undoped lattice the gap changes by no more than 0.01 eV in r²SCAN, TASK and LAK."}, "run_times": ["PBEsol relaxation of a doped cell in VASP, 6 runs (72 atoms): 414 to 870 s each on 8 vCPUs (Intel Xeon).", "r²SCAN+rVV10 relaxation of a doped cell in VASP, 3 runs (72 to 150 atoms): 999 to 3,701 s each on 32 vCPUs (AMD EPYC, Intel Xeon).", "r²SCAN bands of the doped cell in VASP (150 atoms): 3,531 s on 32 vCPUs (AMD EPYC).", "r²SCAN bands of the undoped cell in VASP (150 atoms): 2,673 s on 32 vCPUs (Intel Xeon).", "TASK bands of the doped cell in VASP (150 atoms): 4,769 s on 32 vCPUs (Intel Xeon).", "TASK bands of the undoped cell in VASP (150 atoms): 2,021 s on 32 vCPUs (Intel Xeon).", "LAK bands of the doped cell in VASP (150 atoms): 2,934 s on 32 vCPUs (AMD EPYC).", "LAK bands of the undoped cell in VASP (150 atoms): 2,473 s on 32 vCPUs (AMD EPYC).", "r²SCAN+rVV10 stress of the doped cell in VASP (150 atoms): 3,384 s on 32 vCPUs (AMD EPYC).", "r²SCAN+rVV10 stress of the undoped cell in VASP (150 atoms): 2,980 s on 32 vCPUs (AMD EPYC)."]}